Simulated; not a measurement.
{"formula": "BaZn(CN2)2", "space_group": "Pbca", "property": "effective masses", "method": {"name": "r²SCAN without spin–orbit coupling or phonons, as the bare bands' conductivity masses, averaged over each edge's carriers at 300 K", "program": "The DFT code and BoltzTraP2 26.3.1", "known_error": "We have no test on bands as narrow as its holes', whose masses depend strongly on the functional, and whose real carriers often hop as small polarons, while in our tests the electrons' masses of 12 semiconductors were 8% off HSE06's."}, "notes": ["A carrier's mass is the harmonic mean over directions.", "The distance to the next band is the least at one k-point, among the states within 0.1 eV of the edge.", "Coordinates of k are in the reciprocal axes of the conventional cell.", "The remaining notes are on the crystal's structure and ground state.", "The gap in r²SCAN is typically 20 to 30% too narrow, by our tests."], "structure": {"cell": {"a": 6.882, "b": 11.915, "c": 11.934}, "sites": [["Ba", "8c", 0.0385, 0.1599, 0.1283], ["Zn", "8c", 0.2217, 0.5816, 0.8753], ["C", "8c", 0.0209, 0.1122, 0.4245], ["C", "8c", 0.0967, 0.6329, 0.6699], ["N", "8c", 0.0086, 0.5809, 0.5973], ["N", "8c", 0.0917, 0.6523, 0.0068], ["N", "8c", 0.132, 0.0763, 0.3519], ["N", "8c", 0.1861, 0.6841, 0.7428]], "relaxed_in": "r²SCAN", "starting_structure": "a measured one from the Crystallography Open Database"}, "values": {"electron_mass_mₑ": 1.1, "electron_masses_by_direction_mₑ": {"along b": 0.96, "along a": 1.2, "along c": 1.2}, "electron_density_of_states_mass_mₑ": 1.1, "effective_density_of_conduction_states_at_300_K_per_cm3": 2.7e+19, "conduction_bottom_at": "Γ", "distance_to_the_next_conduction_band_eV": 0.05, "hole_mass_mₑ": 5.4, "hole_masses_by_direction_mₑ": {"along c": 3.8, "along a": 4.9, "along b": 11}, "hole_density_of_states_mass_mₑ": 6.7, "effective_density_of_valence_states_at_300_K_per_cm3": 4.3e+20, "valence_top_at": "zone-boundary point k = (0.5, 0, 0)", "distance_to_the_next_valence_band_eV": 0.0}, "ground_state": {"method": "r²SCAN", "program": "dft", "energy_above_hull_meV_per_atom": 0, "magnetic_order": "none"}, "notes_on_the_results": {"notes": ["Two bands meet at the valence top."]}, "run_times": {"this_property": ["r²SCAN single point with band energies, 7 runs (64 atoms, 12 k-points): from 12 s (bands at 1 k-point) to 3.0 min (bands at 320 k-points) on 16 vCPUs (AMD EPYC), summing to 11 min.", "BoltzTraP2, band interpolation and Boltzmann transport (64 atoms, 20 bands, 401 irreducible k-points): 9 s on 4 vCPUs (AMD EPYC).", "Together these used 2.8 vCPU-hours."]}}